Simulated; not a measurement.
{"formula": "Ba6In2Bi", "space_group": "Immm", "property": "orbital make-up of the electronic states", "method": {"name": "r²SCAN, with Löwdin's projections of the states", "program": "our DFT code", "known_error": "In our tests on 61 crystals, our DFT code and VASP agreed within 0.05 eV on a centre and 1 point on a share nine times in ten, but another choice of orbitals often changes a share by 10 to 60% of itself, and typically moves a centre by 0.1 eV, or by 0.3 for an early metal's d and 0.7 for a metal's p."}, "notes": ["Our DFT code projects the states on free atoms' orbitals, made orthogonal by Löwdin's method, and our own script averages over energy, so counts and shares are approximate.", "The values leave out spin–orbit coupling."], "caution": "The crystal's structure or ground state is in some doubt; see the notes after the results.", "values": {"filled_shells": null, "shares_at_the_fermi_level_percent": null}, "structure": {"cell": {"a": 11.158, "b": 12.104, "c": 12.643}, "sites": [["Ba", "8l", 0, 0.2999, 0.2261], ["Ba", "8m", 0.2056, 0, 0.1668], ["Ba", "8n", 0.2804, 0.3208, 0], ["In", "4g", 0, 0.1322, 0], ["In", "4i", 0, 0, 0.3791], ["Bi", "2b", 0, 0.5, 0.5], ["Bi", "2d", 0.5, 0, 0.5]], "relaxed_in": "r²SCAN", "starting_structure": "a calculated one from the Alexandria database"}, "ground_state": {"method": "r²SCAN", "program": "our DFT code", "energy_above_hull_meV_per_atom": 86, "magnetic_order": "ferromagnetic", "kind_of_order_is_decided_in_this_method": false}, "notes_on_the_results": {"notes": ["A run for this analysis departs from the ground state's: a moment differs by 0.39 μB. So one of the two isn't converged, or they are in different states. For that reason its figures, which follow, don't count as the crystal's values. Filled states per atom, of the shells that this analysis covers, with their centre, and in brackets their mean energies around the 10% and the 90% mark: Ba 5p, 6.0 electrons at −14.52 eV (−14.81 to −14.15); In 5s, 1.6 electrons at −4.93 eV (−5.94 to −2.94); In 5p, 3.2 electrons at −0.88 eV (−4.78 to −0.20); Bi 6s, 1.9 electrons at −10.29 eV (−10.37 to −10.20); Bi 6p, 4.8 electrons at −1.81 eV (−2.24 to −0.91). Energies are from the Fermi level, and states are counted down to −17 eV. A shell may have gaps between its marks, and a little weight in a distant band can pull either one far out.", "A run for this analysis departs from the ground state's: a moment differs by 0.39 μB. So one of the two isn't converged, or they are in different states. For that reason its figures, which follow, don't count as the crystal's values. States at the Fermi level, per eV and per atom of each element: Ba 5d 0.375, In 5s 0.005, In 5p 0.414, Bi 6s 0.003 and Bi 6p 0.043. So the states there are 62% Ba 5d, 23% In 5p, 1% Bi 6p and 14% in other orbitals. The d shell of Ba is wide enough to take in part of its neighbours' states, so its share can be too high. All the states, of both spins, per eV and atom: 0.404 at the Fermi level. Below it they average 0.924 over 0.3 eV and 0.793 over 1.5 eV, and above it 0.910 and 1.173. Averaged over about 0.1 eV, the curve that gives those means has 0.806 at its own Fermi level, so the figures at the Fermi level depend much on how the states are smeared and sampled. Within 1.5 eV of the Fermi level, and averaged over about 0.1 eV, that density is highest (2.04) at +1.30 eV. It is lowest (0.39) at the lower end of that range.", "The remaining notes are on the crystal's structure and ground state.", "The magnetic order is undecided, since a rougher run with opposed spins, which are slight within the atomic spheres, ended near or below parallel spins and wasn't followed up. DFT often gives a metal weak moments that the real one lacks, so this one's may not be real."]}, "run_times": {"this_property": ["Our DFT code, r²SCAN single point with density of states, 4 runs (18 atoms, 8×8×8 k-mesh for the density of states, spin-polarised): from 3.8 min (5×5×5 k-mesh) to 10 min (7×7×7 k-mesh) on 16 vCPUs (AMD EPYC), summing to 25 min.", "Of these, the runs added for the analysis of the shells (methods run: r²SCAN) used 3.7 vCPU-hours.", "Of these, the runs added for the analysis of the Fermi level (methods run: r²SCAN) used 3.1 vCPU-hours.", "A calculation may also rest on runs that weren't added for it."]}}